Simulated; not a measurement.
{"formula": "Ba6Rh2Pd", "space_group": "P-31m", "property": "electric field gradients and quadrupole couplings", "method": {"name": "r²SCAN", "program": "our DFT code", "known_error": "In our tests on 74 crystals, none a known magnet or with a U, 83 quadrupole couplings lay typically 10% from the measured ones, but small ones can be far off, and in four salts with nearly degenerate d orbitals Fe's Mössbauer splittings were mostly 1.6 to 3 times too large."}, "notes": ["The gradients are for atoms at rest. Vzz is the tensor's principal value of largest size. A coupling is the size of eQVzz/h, for the isotope's tabulated quadrupole moment Q (Stone, IAEA, INDC(NDS)-0833, 2021).", "The gradient at Pd is what is left of large parts that cancel. In our repeats of gradients over 0.3 × 10²¹ V/m² that passed our other checks, our DFT code's and VASP's sizes differed by over a quarter at 3 of 36 sites of Pd and 12 of 55 of Pt.", "The gradients are those of the magnetic state, whose order, uneven filling of the orbitals or slight distortion can give a site a gradient or an asymmetry that the structure's symmetry forbids. Where it makes a site's atoms differ, the largest is given. An NQR line leaves out the hyperfine field of that order, which would split it."], "caution": "Some of these results are doubtful; see the notes after them.", "values": {"sites": {"Ba": {"Vzz_1e21_V_per_m2": 6.32, "asymmetry": 0.98, "isotope": "137Ba", "quadrupole_coupling_size_MHz": 36.1, "highest_NQR_line_MHz": 20.7}, "Rh": {"Vzz_1e21_V_per_m2": -1.69, "asymmetry": 0.03}, "Pd": {"Vzz_1e21_V_per_m2": 0.43, "asymmetry": 0.32, "isotope": "105Pd", "quadrupole_coupling_size_MHz": 6.82, "highest_NQR_line_MHz": 2.01}}}, "structure": {"cell": {"a": 7.689, "c": 7.366}, "sites": [["Ba", "6k", 0.3397, 0, 0.2331], ["Rh", "2c", "1/3", "2/3", 0], ["Pd", "1b", 0, 0, 0.5]], "relaxed_in": "r²SCAN", "starting_structure": "a calculated one from the Alexandria database"}, "ground_state": {"method": "r²SCAN", "program": "our DFT code", "energy_above_hull_meV_per_atom": null, "magnetic_order": "antiferromagnetic"}, "notes_on_the_results": {"notes": ["At Rh and Pd, a coarser mesh of k-points may change the gradient by up to a quarter, or by 0.04 × 10²¹ V/m² where it is small.", "Where the asymmetry is near 1, Vzz's sign and axis say little.", "The remaining notes are on the crystal's structure and ground state.", "Each spin is spread over several atoms or lies between them. The spin density's absolute value adds up to 0.97 μB per formula unit, and the moments within atomic spheres, without their signs, to 0.09. The state that counts as parallel spins has a net moment of 0.97 μB per formula unit. DFT often gives a metal weak moments that the real one lacks, so this one's may not be real."]}, "run_times": {"this_property": ["Our DFT code, r²SCAN single point with electric field gradients, 2 runs (18 atoms, spin-polarised): 80 s (120 k-points) and 2.8 min (288 k-points) on 16 vCPUs (Intel Xeon)."]}}